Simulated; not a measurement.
{"formula": "IrPtGa2", "space_group": "P4/mmm", "property": "orbital make-up of the electronic states", "method": {"name": "r²SCAN, with Löwdin's projections of the states", "program": "our DFT code", "known_error": "In our tests on 61 crystals, our DFT code and VASP agreed within 0.05 eV on a centre and 1 point on a share nine times in ten, but another choice of orbitals often changes a share by 10 to 60% of itself, and typically moves a centre by 0.1 eV, or by 0.3 for an early metal's d and 0.7 for a metal's p."}, "notes": ["Our DFT code projects the states on free atoms' orbitals, made orthogonal by Löwdin's method, and our own script averages over energy, so counts and shares are approximate.", "A shell's centre is the mean energy of the middle 80% of its filled states, over all its element's atoms, and its marks are the means around their 10% and 90% points. Its count includes its share of the bonds, so a formally empty shell has one too.", "Energies are from the Fermi level, and states are counted down to −12 eV, or −17 for Ga 4s and Ga 4p. A shell may have gaps between its marks, so its centre is a mean and needn't be a level. Weight in a distant band can pull a mark far out, and the centre too.", "Densities of states are of both spins, and are converged to about 5%, except beside narrow peaks and in dips. Those at the Fermi level are averaged over about 0.1 eV, so beside a steep edge they take in its tail.", "The rest of the states lies in shells that aren't named, such as most elements' outer s, or in no orbital, as between the atoms. Most metals' empty p shells aren't projected on, so their neighbours' counts and shares take in part of that weight.", "These states are calculated without spin–orbit coupling, which would split Ir 5d and Pt 5d."], "values": {"filled_shells": {"Ir 5d": {"electrons_per_atom": 8.1, "centre_eV": -3.25, "lower_mark_eV": -6.3, "upper_mark_eV": -1.3}, "Pt 5d": {"electrons_per_atom": 8.9, "centre_eV": -4.38, "lower_mark_eV": -6.7, "upper_mark_eV": -2.2}, "Ga 4s": {"electrons_per_atom": 1.0, "centre_eV": -8.31, "lower_mark_eV": -11.2, "upper_mark_eV": -2.8}, "Ga 4p": {"electrons_per_atom": 2.2, "centre_eV": -5.46, "lower_mark_eV": -9.8, "upper_mark_eV": -1.7}}, "states_at_the_fermi_level_per_eV_per_atom": 0.25, "mean_states_per_eV_per_atom_in_ranges_from_the_fermi_level": {"−1.5 to 0 eV": 0.32, "−0.3 to 0 eV": 0.27, "0 to 0.3 eV": 0.23, "0 to 1.5 eV": 0.4}, "shares_at_the_fermi_level_percent": {"Ir 5d": 33, "Ga 4p": 25, "Ga 4s": 19, "Pt 5d": 14, "the rest": 9}, "states_at_the_fermi_level_per_eV_per_atom_of_its_element": {"Ir 5d": 0.33, "Pt 5d": 0.14, "Ga 4s": 0.093, "Ga 4p": 0.12}}, "structure": {"cell": {"a": 4.036, "c": 3.515}, "sites": [["Ir", "1a", 0, 0, 0], ["Pt", "1c", 0.5, 0.5, 0], ["Ga", "2e", 0, 0.5, 0.5]], "relaxed_in": "r²SCAN", "starting_structure": "a calculated one from the Alexandria database"}, "ground_state": {"method": "r²SCAN", "program": "our DFT code", "energy_above_hull_meV_per_atom": 103, "magnetic_order": "none"}, "notes_on_the_results": {"notes": ["Within 1.5 eV of the Fermi level the density of states, per eV and atom and averaged over about 0.1 eV, is highest (0.64) at +1.05 eV. It stays above half of that from +0.58 to +1.38 eV. Within 1.5 eV of the Fermi level it is lowest (0.22) at +0.25 eV."]}, "run_times": {"this_property": ["Our DFT code, r²SCAN single point with density of states (4 atoms, 810 k-points, 4,864-point k-mesh for the density of states): 10 s on 4 vCPUs (AMD EPYC)."]}}